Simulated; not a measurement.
{"formula": "ZnAlSbTe", "space_group": "R3m", "property": "point defect", "of": {"defect": "O on Sb's site"}, "method": {"name": "r²SCAN+rVV10 supercell at one k-point, searched from several starting structures in PBEsol, corrected for its size, and set against HSE06's band edges", "program": "VASP 6.6.1, with our DFT code for the band edges and the permittivity, and pydefect 0.10.1 for the correction", "known_error": "Twenty donors' levels were 0.15 eV from measured ones on average, but the seven deeper than 0.1 eV were 0.4 off and the worst 1.4; formation energies were 0.5 eV off for Schottky and Frenkel pairs, nearly all in halides, and a like calculation of neutral oxygen vacancies was 0.8 eV off."}, "notes": ["Charges from +1 to −3 were calculated, in a supercell of 48 atoms whose images lie 11.5 Å apart. There, at one mean-value k-point, away from Γ, VASP relaxed 20 defect structures with PBEsol, and then, with r²SCAN+rVV10, the best at each charge that the defect held. A relaxation stops, often at its first step in the second functional, once it is predicted to gain under 4 meV more in the first or 8 meV in the second, and that gain is counted. One that runs out of steps may have up to 50 meV left. The size correction (after Kumagai and Oba) uses a static permittivity of 11.0 to 11.2 by axis.", "O₂ is taken as no richer than at 1000 K and 1 bar, and all else is at 0 K.", "The remaining notes are on the crystal's structure and ground state.", "The gap in r²SCAN+rVV10 is typically 20 to 30% too narrow, by our tests.", "With spin–orbit coupling a gap in r²SCAN+rVV10 is usually too narrow, so it needn't be nearer the real one than the gap without."], "caution": "Some of these results are doubtful; see the notes after them.", "structure": {"cell": {"a": 4.33, "c": 21.197}, "sites": [["Zn", "3a", 0, 0, 0], ["Al", "3a", 0, 0, 0.4969], ["Sb", "3a", 0, 0, 0.1229], ["Te", "3a", 0, 0, 0.6225]], "relaxed_in": "r²SCAN+rVV10", "starting_structure": "a calculated one from the Alexandria database"}, "values": {"host_band_gap_eV": 2.05, "stable_charges": [1, -1, -3], "transition_levels": [{"charges": "+1/-1", "above_valence_band_eV": 0.81, "below_conduction_band_eV": 1.24}, {"charges": "-1/-3", "above_valence_band_eV": 2.0, "below_conduction_band_eV": 0.05}], "formation_energy_with_fermi_level_at_valence_band_top_eV": {"+1": 2.46, "0": 3.75, "-1": 4.08, "-2": 6.26, "-3": 8.08}, "formation_energy_with_fermi_level_in_mid_gap_eV": 3.06, "growth_for_these_energies": {"favours_the_defect": "most", "chemical_potentials_from_elements_at_0_K_eV": {"O": -5.62, "Sb": -0.47}, "in_equilibrium_with": ["the phases into which the crystal would decompose, in its place", "elemental Al", "solid AlSb from the Materials Project", "solid Al₂O₃ from the Materials Project"]}, "capture_of_a_carrier": {"charge_before": 0, "captures": "hole", "zero_phonon_line_eV": 1.29, "relaxation_energy_eV": 0.13, "mean_phonon_energy_meV": 29, "huang_rhys_factor": 4.5, "classical_barrier_to_nonradiative_capture_eV": 2.6, "emission_peak_if_radiative_eV": 1.16, "emission_width_at_300_K_eV": 0.2}}, "ground_state": {"method": "r²SCAN+rVV10", "program": "our DFT code", "energy_above_hull_meV_per_atom": 9, "magnetic_order": "none"}, "notes_on_the_results": {"notes": ["Aligned by the mean electrostatic potential, HSE06's valence-band top lies 0.22 eV below r²SCAN+rVV10's, and its conduction-band bottom 0.21 eV above r²SCAN+rVV10's, whose gap is 1.63 eV with the supercell's settings. These values leave out spin–orbit coupling, which narrows the ground state's gap by 0.22 eV. Unless it is said below, a deep level stays put while those edges move, so its depth changes by that edge's shift.", "The level (+1/−1) takes more than one electron at once (negative U), and there the charge 0 lies 0.48 eV higher. The level (−1/−3) takes more than one electron at once (negative U), and there the charge −2 lies 0.18 eV higher.", "At a charge of +1, it has 3 Al at 1.92 to 1.95 Å, where Sb had 1 Zn at 2.60 Å and 3 Al at 2.64 Å (of which 1 Zn is now 4.14 Å away), and lies 0.7 Å off the site, and one Zn atom has moved 0.8 Å away from the defect's site. At a charge of −1, it has 2 Al at 1.74 Å, where Sb had 1 Zn at 2.60 Å and 3 Al at 2.64 Å (of which 1 Zn is now 3.15 Å away and 1 Al is now 3.25 Å away), and lies 1.2 Å off the site, and one Zn atom has moved 1.3 Å off its site. At a charge of −3, it has 3 Al at 1.80 to 1.94 Å, where Sb had 1 Zn at 2.60 Å and 3 Al at 2.64 Å (of which 1 Zn is now 3.05 Å away), and lies 1.0 Å off the site, and 2 Al atoms have moved 1.2 Å towards the defect's site.", "These energies put the crystal 9 meV per atom above its competing phases of other formulas, which is within the functional's error, so it is taken as level with them, which narrows the chemical potentials' range or fixes them.", "At a charge of 0 the defect can capture a hole from the valence-band top, which frees 1.29 eV. The atoms then move, by 2.6 amu^½ Å in mass-weighted distance, and give 0.13 eV to phonons, so the emission peaks at 1.16 eV. Of that relaxation, 0.04 eV is the correction for the cell's size, mostly for the ions' polarisation beyond it. The motion and its forces are only those within the cell. By the forces that set off that motion, the phonons' mean energy is 29 meV, and so the Huang–Rhys factor is 4.5. That makes the band 0.14 eV wide at half its height in the cold, and 0.20 eV at 300 K. The two states' parabolas cross 2.6 eV up, which is the classical barrier to capture without light. Any error in HSE06's gap passes into these energies. This capture is at the level (+1/0), 1.29 eV above the valence-band top and 0.76 eV below the conduction-band bottom. That isn't among the levels above, since the state at a charge of 0 misses being stable by 0.48 eV where it comes nearest. In that state, with one unpaired electron and 41% of the atoms' spin on three Al and one O, it has 3 Al at 1.91 Å, where Sb had 1 Zn at 2.60 Å and 3 Al at 2.64 Å (of which 1 Zn is now 3.88 Å away), and lies 0.7 Å off the site. Stiff modes rule the phonons' mean energy, so the Huang–Rhys factor is a lower bound. In our tests in GaN, this method's emission peaks were 0.15 to 0.9 eV too low.", "That near the conduction-band bottom, and at so high a charge, (−1/−3) may not lie in the gap at all, given the error of the correction for the cell's size.", "The size correction reaches 1.8 eV, so the energy at a charge of −3 is less sure. The level (−1/−3) lies inside r²SCAN's own conduction band, and would leave the gap if it moved with that edge to HSE06's. Only the nearest neighbours are listed, so longer bonds may be left out."]}, "run_times": {"this_property": ["Our DFT code, r²SCAN single point, 2 runs (4 atoms): 4 s (108 k-points) and 7 s (392 k-points) on 4 vCPUs (Intel Xeon 6975P-C).", "Our DFT code, r²SCAN single point with band energies, 3 runs (4 atoms): from 6 s (196 k-points, bands at 4 k-points) to 7 s (108 k-points, bands at 9 k-points) on 4 vCPUs, summing to 20 s.", "Our DFT code, HSE06 single point (4 atoms, 108 k-points): 27 s on 16 vCPUs (AMD EPYC).", "Our DFT code, r²SCAN DFPT Γ-point phonons, permittivity and Born charges with their ground state (4 atoms, 196 k-points, further k-points of its own for the field's response): 30 s on 16 vCPUs (AMD EPYC).", "pydefect, finite-size charge corrections, 23 runs: 2 to 3 s each on 4 vCPUs, summing to 48 s.", "Its runs, timed or not, include those on the perfect crystal, and any on an element, but not those behind its hull of competing phases."]}}